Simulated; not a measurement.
{"molecule": "PHCl2", "what": "The cross section and rate for the ionisation of dichlorophosphine by electrons, with its polarisability, in the gas", "formula": "HCl2P", "about": "Each species is calculated as one molecule in vacuum, in its lowest form found. Molecules are chosen to fill series, and some have never been made.", "series": ["The ions of MHCl2, in the gas", "The ions of PCl2X, in the gas", "The ions of PHX2, in the gas", "The ions of PH₃₋ₙClₙ, in the gas", "The ions of PHClₙ, in the gas"], "method": {"structure": "The lowest form found of the neutral, a singlet, from starts that the learned potential OrbMol-v2 proposed. It was relaxed in ωB97X-D3(BJ), in PySCF.", "cross_section": "The binary-encounter-Bethe (BEB) model of Kim and Rudd (Phys. Rev. A 50, 3954), a formula with no fitted constant, on the binding and kinetic energies of Hartree–Fock orbitals from PySCF 2.15.1. Those are in def2-TZVP. The level with the largest share (95%) of the orbital that ωB97X-D3(BJ)'s ion lacks is moved to ωB97M-V's vertical ionisation energy, as is any that lies above that, and the others keep Hartree–Fock's energies, which are often too deep. The rates depend strongly on those levels, so they're rougher than the peak. It's the total over all the ions that a collision gives, but leaves out excitation followed by autoionisation. Orbitals of like energies are listed together. Atoms beyond Ne have that basis uncontracted, and SBKJC core potentials, after Huo and Kim (Chem. Phys. Lett. 319, 576). Ionisation from those cores is left out.", "on_G₀W₀'s_levels": "The same sum, on ωB97X-D3(BJ)'s orbitals in that basis, with their binding energies from PySCF's G₀W₀ (density-fitted, by analytic continuation), and with no level moved. Each estimates a band of the photoelectron spectrum, without spin–orbit coupling, though beyond about 20 eV a real band often breaks up into satellites. Levels that DFT puts deeper than 40 eV only keep DFT's energies, and are marked so. A level's make-up is Löwdin's, in the free atoms' orbitals.", "dipole_and_polarisability": "ωB97M-V without its VV10 term, in PySCF, with all electrons in x2c-TZVPPall and diffuse functions. The polarisability is the electronic part alone, from the dipole in small static fields."}, "checks_against_measurements": ["On 13 measured peak cross sections of main-group molecules (etchants, CO2 and halides of Si, Ga, Ge and Sn), BEB on Hartree–Fock's levels is off by a mean of 1.54 Å² (20.6%), and it misses the limits that were set beforehand (20% in values, 50% in their differences, and 85% of those with the right sign). Its mean signed error is -9.8%, and its largest is 3.71 Å². Its differences between related molecules are 38% off, and 10 of the 11 that are clearly not zero have the right sign. On those 13, BEB on G₀W₀'s levels is off by 22.7%, and misses the limits too. On 7 more (alcohols, oxides of nitrogen and C2H2), which are too few to judge, the two are off by 12.5% and 20.6%, or 16.1% and 19.5% with a rough value for SiMe4.", "The rates, and the cross sections away from the peak, aren't checked.", "On 240 measured photoelectron bands up to 20 eV, of 50 small closed-shell molecules with no metal (matched in order), G₀W₀ is off by a mean of 0.24 eV (1.6%) and at most 1.0 eV, which passes the limit of 3% that was set beforehand. On 58 measured first bands of closed shells, many with heavy atoms, G₀W₀ is off by a mean of 0.15 eV (1.3%) and at most 0.5 eV, which passes the limit of 3% that was set beforehand. Radicals' aren't checked.", "On 16 measured polarisabilities (of hydrides, halides, three metallocenes and OsO4), ωB97M-V is off by a mean of 0.31 Å³ (3.6%), which passes the limit of 6% that was set beforehand, as do its trends. Its mean signed error is -2.2%, and its largest is 0.93 Å³. Its differences between related molecules are 11% off, and 23 of the 23 that are clearly not zero have the right sign."], "vertical_ionisation_energy_eV": {"ωB97M-V": 10.2, "PBE0-D3(BJ)": 10.04, "r²SCAN-D4": 9.89, "B2GP-PLYP-D3(BJ)": 10.14, "CCSD(T)": 10.26}, "Hartree–Fock_orbitals_[binding_eV,kinetic_eV,electrons]": [[10.6, 21.0, 2, "moved to the ionisation energy"], [12.6, 25.0, 2], [13.1, 23.5, 4], [14.6, 19.3, 2], [15.7, 22.3, 2], [16.2, 18.3, 2], [22.3, 14.6, 2], [30.0, 15.0, 2], [31.4, 12.3, 2]], "BEB_cross_section_Å²": {"12 eV": 0.29, "15 eV": 1.29, "20 eV": 3.69, "30 eV": 6.9, "50 eV": 9.37, "70 eV": 9.75, "100 eV": 9.29, "200 eV": 7.1, "500 eV": 4.03, "1000 eV": 2.41}, "its_peak": {"eV": 68, "Å²": 9.75}, "BEB_rate_coefficient_for_Maxwellian_electrons_m³_per_s": {"kT = 2 eV": {"value": 2e-16, "with_the_methods'_highest_and_lowest_ionisation_energies": [2e-16, 2.3e-16]}, "kT = 3 eV": {"value": 1.8e-15, "with_the_methods'_highest_and_lowest_ionisation_energies": [1.8e-15, 2e-15]}, "kT = 5 eV": {"value": 1.3e-14, "with_the_methods'_highest_and_lowest_ionisation_energies": [1.3e-14, 1.3e-14]}, "kT = 10 eV": {"value": 6.8e-14, "with_the_methods'_highest_and_lowest_ionisation_energies": [6.8e-14, 7e-14]}}, "on_G₀W₀'s_levels": {"G₀W₀_levels_[binding_eV,kinetic_eV,electrons,make-up]": [[10.3, 21.7, 2, "44% Cl 3p, 35% P 3p"], [11.9, 25.2, 2, "99% Cl 3p"], [12.4, 23.7, 4, "92% Cl 3p"], [13.8, 18.9, 2, "69% Cl 3p, 24% P 3p"], [15.0, 22.3, 2, "72% Cl 3p"], [15.3, 18.2, 2, "40% Cl 3p, 34% P 3p"], [20.2, 14.9, 2, "40% P 3s, 23% Cl 3s"], [25.6, 15.1, 2, "87% Cl 3s"], [26.9, 12.1, 2, "68% Cl 3s, 20% P 3s"]], "BEB_cross_section_Å²": {"12 eV": 0.263, "15 eV": 1.57, "20 eV": 4.25, "30 eV": 7.79, "50 eV": 10.4, "70 eV": 10.7, "100 eV": 10.1, "200 eV": 7.68, "500 eV": 4.33, "1000 eV": 2.58}, "its_peak": {"eV": 66, "Å²": 10.7}, "BEB_rate_coefficient_for_Maxwellian_electrons_m³_per_s": {"kT = 2 eV": 2.3e-16, "kT = 3 eV": 2.1e-15, "kT = 5 eV": 1.5e-14, "kT = 10 eV": 7.8e-14}, "agreement": "Its first level, at 10.32 eV, is 1% above ωB97M-V's vertical ionisation energy. Its peak is 10% above that on Hartree–Fock's levels, and its rate at kT = 3 eV is 16% above theirs."}, "in_ωB97M-V": {"dipole_moment_D": 1.2, "mean_polarisability_Å³": 8.27}, "atoms_in_ωB97X-D3(BJ)_Å": "P 0.000 0.000 0.000; H 1.221 -0.639 -0.321; Cl 0.830 1.851 0.277; Cl -0.087 -0.726 1.912", "run_times": ["ωB97X-D3(BJ) relaxations of a neutral species, with its vibrations, and its single points in four functionals and with spin–orbit coupling, and its ions at that structure, its Hartree–Fock orbitals and its dipole in small fields, in PySCF (4 atoms): 51 s on 4 vCPUs (AMD EPYC).", "ωB97X-D3(BJ) single points of a neutral and its cation, with the neutral's Hartree–Fock orbitals and G0W0 levels, in PySCF (4 atoms): 21 s on 4 vCPUs (AMD EPYC)."]}